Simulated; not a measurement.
{"series": "Hf0.5Zr0.5O2 with 2n La on cation sites and n anion vacancies, in a cell of 32 formula units, as a (111) film at -2% strain", "what_changes": "the number n", "about": "These values are gathered from the members' own records, and the series may have further members that aren't given here. A pair of members is compared in the methods that have both. The methods disagree on it if two put it in opposite orders, each by more than any stated margin, and it's otherwise too close to tell if one is within that margin. Signs are counted likewise. A percentage is null where the mean size is within the margin. Agreement between methods doesn't show that they're right.", "quantities": [{"quantity": "the tetragonal (P4₂/nmc) phase's energy over that of the polar phase in the film's named orientation, in meV per formula unit"}, {"quantity": "the best-oriented polar phase's energy over that of the polar phase in the film's named orientation, in meV per formula unit"}, {"quantity": "the polar phase's gap, in eV", "methods_and_checks": ["DFT, from structures that the learned potential PET-MAD proposed. Each semilocal functional has its own relaxations, and any other method is a single point on those of r²SCAN+rVV10. A film is a bulk cell, strained from its own composition's stress-free polar phase. The gap counts a defect's level. The nearest checks against measurements follow. The HSE06 gap, against a film of Hf0.5Zr0.5O2: 6% too high on 1 value (mark 10%). This met our marks."], "agreement": {"margin": 0.03, "all methods": {"on_each_pair's_order": {"agree": 1, "disagree": 0}}, "r²SCAN against r²SCAN+rVV10": {"on_each_pair's_order": {"agree": 1, "disagree": 0}, "mean_difference": 0.07, "mean_absolute_difference_as_percent_of_the_mean_size": 2.1}, "PBEsol against r²SCAN+rVV10": {"on_each_pair's_order": {"agree": 1, "disagree": 0}, "mean_difference": -0.455, "mean_absolute_difference_as_percent_of_the_mean_size": 10.6}, "LDA against r²SCAN+rVV10": {"on_each_pair's_order": {"agree": 1, "disagree": 0}, "mean_difference": -0.545, "mean_absolute_difference_as_percent_of_the_mean_size": 12.6}, "HSE06 against r²SCAN+rVV10": {"on_each_pair's_order": {"agree": 1, "disagree": 0}, "mean_difference": 1.1, "mean_absolute_difference_as_percent_of_the_mean_size": 25.5}}}, {"quantity": "the barrier to uniform reversal by the tetragonal structure, in meV per formula unit"}, {"quantity": "the barrier to uniform reversal across the cation planes, in meV per formula unit"}, {"quantity": "the barrier on the lowest free path found, in meV per formula unit"}, {"quantity": "the polarisation that reverses by the tetragonal structure, in μC/cm²", "methods_and_checks": ["DFT, from structures that the learned potential PET-MAD proposed. Each semilocal functional has its own relaxations, and any other method is a single point on those of r²SCAN+rVV10. A film is a bulk cell, strained from its own composition's stress-free polar phase. The nearest checks against measurements follow, for r²SCAN+rVV10. The polarisation by the tetragonal route, against spontaneous ones inferred from Y-doped HfO2 films: 12% off on 3 values (mark 20%). This met our marks. That polarisation, against √3 times the remanent one of (111) HfO2 films with Ce, Y or Zr: 2.1 times as large on 5 values (mark 20%); the changes are 46% off; 2 of 2 go the right way. This missed our marks. A remanent value counts only the part of a film that is polar and switches."], "agreement": {"margin": 0.3, "all methods": {"on_each_pair's_order": {"agree": 1, "disagree": 0}}, "r²SCAN against r²SCAN+rVV10": {"on_each_pair's_order": {"agree": 1, "disagree": 0}, "mean_difference": -2.2, "mean_absolute_difference_as_percent_of_the_mean_size": 4.1}, "PBEsol against r²SCAN+rVV10": {"on_each_pair's_order": {"agree": 1, "disagree": 0}, "mean_difference": -0.25, "mean_absolute_difference_as_percent_of_the_mean_size": 1.4}, "LDA against r²SCAN+rVV10": {"on_each_pair's_order": {"agree": 1, "disagree": 0}, "mean_difference": 1.95, "mean_absolute_difference_as_percent_of_the_mean_size": 3.6}}}, {"quantity": "the polarisation that reverses across the cation planes, in μC/cm²", "methods_and_checks": ["DFT, from structures that the learned potential PET-MAD proposed. Each semilocal functional has its own relaxations, and any other method is a single point on those of r²SCAN+rVV10. A film is a bulk cell, strained from its own composition's stress-free polar phase. The nearest checks against measurements follow, for r²SCAN+rVV10. The polarisation by the tetragonal route, against spontaneous ones inferred from Y-doped HfO2 films: 12% off on 3 values (mark 20%). This met our marks. That polarisation, against √3 times the remanent one of (111) HfO2 films with Ce, Y or Zr: 2.1 times as large on 5 values (mark 20%); the changes are 46% off; 2 of 2 go the right way. This missed our marks. A remanent value counts only the part of a film that is polar and switches."], "agreement": {"margin": 0.3, "all methods": {"on_each_pair's_order": {"agree": 1, "disagree": 0}}, "r²SCAN against r²SCAN+rVV10": {"on_each_pair's_order": {"agree": 1, "disagree": 0}, "mean_difference": 1.7, "mean_absolute_difference_as_percent_of_the_mean_size": 2.6}, "PBEsol against r²SCAN+rVV10": {"on_each_pair's_order": {"agree": 1, "disagree": 0}, "mean_difference": 0.65, "mean_absolute_difference_as_percent_of_the_mean_size": 1.3}, "LDA against r²SCAN+rVV10": {"on_each_pair's_order": {"agree": 1, "disagree": 0}, "mean_difference": 0.05, "mean_absolute_difference_as_percent_of_the_mean_size": 0.7}}}]}